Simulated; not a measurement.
{"step": "NH2NH* → NH2* + NH*", "face": "Rh(211)", "about": "Part of a network of reactions for the thermal atomic layer deposition of Rh on itself. The slab was cut from the crystal at rev-vdW-DF2's lattice (a = 3.811 Å), and is 8.4 Å thick, with its lowest 50% of atoms held. It has (111) terraces three atoms wide, between (100) steps. In rev-vdW-DF2's tests of this slab with Cl, CO and an adatom, a finer k-mesh than the energies' moved an energy of adsorption by up to 0.02 eV (1.3%), a wider cell (where the site was the same) by 0.006 eV (0.4%), and more held layers by 0.03 eV (1.7%), where the percentages are of those energies' mean size. The clean slab has no moment in rev-vdW-DF2, but r²SCAN+rVV10 has a magnetic state that is 2 meV an atom lower, which isn't used.", "method": "Plane-wave PAW DFT in our DFT code. rev-vdW-DF2 made the structures and vibrations, from starts that learned potentials proposed, and r²SCAN+rVV10, optB88-vdW and RPBE are single points on those structures. optB88-vdW is close kin to rev-vdW-DF2, so their agreement shows little, and RPBE has no dispersion, so it binds large fragments too weakly. A star marks what is adsorbed. Each fragment is alone in its cell on a clean face, where a film that grows is crowded and rough. Energies are electronic, with no zero-point energy unless they say so. The slab is Rh72, with its lowest 36 atoms held, in a cell of 1.07 nm² by 25 Å, with a dipole correction. Its k-mesh is 2×2 shifted for structures and 3×3 for energies, which are extrapolated from a Gaussian smearing of 0.2 eV. Each energy had a search for lower electronic states. rev-vdW-DF2's also tested for a magnet, and the other methods have spin only where it found one. Wavenumbers are with the slab held still, so by the reduced mass the stretch of a bond to one of its atoms is too low, by up to about half where that atom is much the lighter. Reactants and products are each at their lowest found, and apart, from runs that aren't among those timed here. Atoms count as bonded within 1.22 times the sum of their covalent radii plus 0.1 Å, and hollows of different stacking aren't told apart.", "search": "The learned potential PET-MAD began 18 scans and 40 guesses with the bonds half made, and refined the lowest, which it also tried at 24 other places. Another learned potential climbed from 32 copies of the lowest tops. DFT tried 4 of the lowest paths, and a lower one may exist. Moves between sites and conformers are taken to be faster than the step. One calculator jumped between all these structures, which is the likely cause of any warning on its trajectory's energy.", "known_errors": ["Against 15 barriers of small molecules on Ru, Rh, Ir and NiAl, derived from measurements (three are those of functionals that match molecular beams, one of them RPBE), the mean absolute error was 0.41 eV (46% of the mean size) in rev-vdW-DF2, 0.50 (55%) in r²SCAN+rVV10, 0.35 (39%) in optB88-vdW and 0.16 (18%) in RPBE. On average rev-vdW-DF2 put the 7 from the gas 0.56 eV (77%) too low, the 5 splittings on the surface 0.29 eV (31%) too low and the 3 recombinations 0.28 eV (22%) too high. In rev-vdW-DF2, 29 differences between them of over 0.2 eV (0.87 on average) were 58% off, and 86% had the right sign. So rev-vdW-DF2 missed our pass mark (0.2 eV and 25%, with differences under 50% off and 85% right in sign). RPBE met it. Trends between faces are barely tested. No measured case had a halogen, a precursor or a large ligand, or was on Mo or a silicide.", "A random 162 steps were searched again on PET-MAD alone, about three times as hard and from another seed. In rev-vdW-DF2 its top was over 0.1 eV lower (about 14% of a typical barrier) in 24, and that much higher in 11. Only 10 of the lower ones were converged saddles that lead to the products, and those were at most 0.5 eV lower.", "As a test of the program alone, VASP made r²SCAN+rVV10 single points on the same structures for 1099 steps of smaller fragments without spin. Its barriers differed from our DFT code's by a mean 0.004 eV (0.6% of their mean size), and by at most 0.03."], "outcome": "The top is a saddle that was converged on DFT's forces, with a negative curvature along its mode. DFT relaxations from its two sides gave the structures before and after it. Those could stop at 0.05 eV/Å, so either may be a shelf and no true minimum.", "top_above_the_reactants_eV": {"rev-vdW-DF2": 0.62, "r²SCAN+rVV10": 0.72, "optB88-vdW": 0.58, "RPBE": 0.59, "range": "0.14 eV, 22% of their mean size (0.14 eV without RPBE)"}, "reaction_energy_eV": {"rev-vdW-DF2": -1.54, "r²SCAN+rVV10": -1.63, "optB88-vdW": -1.55, "RPBE": -1.56, "range": "0.09 eV, 6% of their mean size (0.09 eV without RPBE)", "signs": "agree"}, "rates": {"about": "By transition-state theory, at kT/h over the highest in free energy of the top and the two sides, with no tunnelling, diffusion or count of equivalent paths. Where two fragments meet, a constant is per site, and is to be multiplied by both coverages. The adsorbate's atoms vibrate harmonically on a rigid slab, with imaginary modes and those under 50 cm⁻¹ raised to that, which understates the entropy of what is loosely bound.", "°C": [200, 300, 400], "forward": {"rev-vdW-DF2_zero_point_change_to_the_top_eV": -0.13, "rev-vdW-DF2_prefactor_over_the_top_at_300_°C_per_s": "1.5e+13", "log10_rate_constant_per_s": {"rev-vdW-DF2": [7.9, 8.9, 9.6], "r²SCAN+rVV10": [6.8, 8.0, 8.9], "optB88-vdW": [8.4, 9.3, 10.0], "RPBE": [8.2, 9.2, 9.9], "range": [1.6, 1.3, 1.1], "range_without_RPBE": [1.6, 1.3, 1.1]}}, "backward": {"rev-vdW-DF2_zero_point_change_to_the_top_eV": -0.05, "rev-vdW-DF2_prefactor_over_the_top_at_300_°C_per_s": "7.3e+12", "log10_rate_constant_per_s": {"rev-vdW-DF2": [-9.7, -5.7, -2.9], "r²SCAN+rVV10": [-11.7, -7.4, -4.3], "optB88-vdW": [-9.3, -5.4, -2.6], "RPBE": [-9.6, -5.6, -2.8], "range": [2.4, 2.0, 1.7], "range_without_RPBE": [2.4, 2.0, 1.7]}}}, "in_rev-vdW-DF2": {"apart": {"NH2NH*": "N to 2 Rh; N to 1 Rh", "NH2*": "N to 2 Rh", "NH*": "N to 3 Rh"}, "along_the_path": {"before": {"eV_against_the_top_on_the_structures_mesh": -0.62, "parting_N1–N3_Å": 1.45, "bonded": "N to 2 Rh; N to 1 Rh"}, "top": {"eV_against_the_top_on_the_structures_mesh": 0.0, "parting_N1–N3_Å": 2.06, "bonded": "N to 2 Rh; N to 1 Rh"}, "after": {"eV_against_the_top_on_the_structures_mesh": -0.46, "parting_N1–N3_Å": 3.03, "bonded": "N to 2 Rh; N to 1 Rh"}}, "at_the_top": {"bonds_to_the_slab_Å": {"N1–Rh(s)": [1.94, 1.94], "N3–Rh(s)": [2.0]}, "own_bonds_Å": {"N1–H2": 1.03, "N3–H4": 1.02, "N3–H5": 1.02}, "bader_charge_e": -0.46, "bader_charges_e": {"N1": -0.76, "H2": 0.39, "N3": -0.83, "H4": 0.37, "H5": 0.37}, "work_function_eV": {"clean": 5.15, "with_it": 4.49}, "d_band_centre_of_the_bonded_atoms_when_clean_eV": -1.69, "largest_move_of_a_slab_atom_Å": 0.12, "wavenumbers_cm-1": "329i 169 213 370 452 524 534 616 655 661 694 1434 3338 3352 3467", "structure_Å": "N1 0.00 0.00 1.44; H2 0.07 0.08 2.47; N3 -1.30 -1.60 1.38; H4 -0.83 -2.36 1.87; H5 -2.15 -1.29 1.87; Rh(s) -0.87 1.06 0.07; Rh(s) 1.22 -0.63 0.07; Rh(s) -1.25 -1.53 -0.62"}}, "run_times": ["a search for a fragment's poses with the learned potential PET-MAD (77 atoms): 141 s on 16 vCPUs (AMD EPYC).", "a search for a step's saddles with the learned potential PET-MAD (77 atoms): 706 s on 16 vCPUs (Intel Xeon).", "rev-vdW-DF2 search for a saddle and its ends in our DFT code, with the learned potential PET-MAD choosing the steps, 2 runs (77 atoms): 504 to 854 s each on 16 vCPUs (AMD EPYC).", "rev-vdW-DF2 relaxation of a slab in our DFT code (72 atoms): 34 s on 16 vCPUs (AMD EPYC).", "rev-vdW-DF2 single point on a slab in our DFT code, with a search for lower electronic states, 3 runs (72 to 77 atoms): 25 to 451 s each on 16 vCPUs (AMD EPYC).", "r²SCAN+rVV10 single point on a slab in our DFT code, with a search for lower electronic states, 2 runs (72 to 77 atoms): 122 to 884 s each on 16 vCPUs (AMD EPYC, Intel Xeon).", "optB88-vdW single point on a slab in our DFT code, with a search for lower electronic states, 2 runs (72 to 77 atoms): 38 to 99 s each on 16 vCPUs (AMD EPYC, Intel Xeon).", "RPBE single point on a slab in our DFT code, with a search for lower electronic states, 2 runs (72 to 77 atoms): 29 to 33 s each on 16 vCPUs (AMD EPYC).", "searches for saddles and their ends with a learned potential, and not DFT (77 atoms): 20 s on one shared H100.", "rev-vdW-DF2 force constants of an adsorbate by finite differences in our DFT code (77 atoms): 467 s on 16 vCPUs (AMD EPYC)."]}